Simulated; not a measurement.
{"formula": "YSc2Se", "space_group": "Cmcm", "property": "plasma frequency and Fermi velocity", "method": {"name": "r²SCAN", "program": "The DFT code and BoltzTraP2 26.3.1", "known_error": "In our tests on 28 metals, its plasma frequencies missed the measured ones by 13% in the median and were mostly too high, most of all in the magnets Fe and FeSn, at 1.7 and 2.6 times the measured."}, "notes": ["BoltzTraP2 interpolated the bands from 201 irreducible k-points. The sums over the Fermi surface are at 300 K, without spin–orbit coupling. The plasma frequency is Drude's, unscreened. All electrons are taken to have one mean free path λ, which isn't calculated. Correlations that make electrons heavier are left out.", "These are the figures of the magnetic order that is given, and can change much with that order."], "caution": "The crystal's structure or ground state is in some doubt; see the notes after the results.", "values": {"plasma_frequency_eV": 2.3, "rms_fermi_velocity_1e5_m_per_s": 2.77, "resistivity_times_mean_free_path_1e-16_ohm_m2": 27.3, "lowest_plasma_frequency_eV": 1.29, "highest_plasma_frequency_eV": 2.9, "resistivity_times_mean_free_path_along_best_axis_1e-16_ohm_m2": 17.1, "resistivity_times_mean_free_path_along_worst_axis_1e-16_ohm_m2": 83.5, "spin_polarisation_of_current_percent": 43}, "structure": {"cell": {"a": 3.783, "b": 11.133, "c": 8.796}, "sites": [["Y", "4c", 0, 0.0587, 0.25], ["Sc", "8f", 0, 0.3579, 0.045], ["Se", "4c", 0, 0.7669, 0.25]], "relaxed_in": "r²SCAN", "starting_structure": "a calculated one from the Alexandria database"}, "ground_state": {"method": "r²SCAN", "program": "dft", "energy_above_hull_meV_per_atom": 102, "magnetic_order": "ferromagnetic", "kind_of_order_is_decided_in_this_method": false}, "notes_on_the_results": {"notes": ["The plasma frequency is 2.90 eV along a, 2.40 along c and 1.29 along b, with a root mean square of 2.30.", "The resistivity times λ is 17.1 × 10⁻¹⁶ Ω m² along a, 25.2 along c and 83.5 along b, with a harmonic mean of 27.3.", "The mean plasma frequency is 1.94 eV for the majority spin and 1.23 eV for the minority spin, which add in squares. In these sums the two spins have 0.44 and 0.17 states per eV and atom, with root-mean-square velocities of 2.75 and 2.82 × 10⁵ m/s. With one relaxation time, the current's spin polarisation is 43%, in favour of the majority spin.", "The remaining notes are on the crystal's structure and ground state.", "The magnetic order is undecided, since a rougher run with opposed spins, which are slight within the atomic spheres, ended near or below parallel spins and wasn't followed up. DFT often gives a metal weak moments that the real one lacks, so this one's may not be real."]}, "run_times": {"this_property": ["r²SCAN single point with band energies, 3 runs (8 atoms, 600 k-points, spin-polarised): from 18 s (bands at 88 k-points) to 32 s (bands at 320 k-points) on 16 vCPUs (AMD EPYC), summing to 69 s.", "BoltzTraP2, band interpolation and Boltzmann transport, 2 runs (8 atoms, 13 bands): 6 s (88 irreducible k-points) and 7 s (201 irreducible k-points) on 4 vCPUs (AMD EPYC).", "Together these used 19 vCPU-minutes."]}}